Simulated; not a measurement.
{"step": "cyclo[CCCHCHCHCH]* → cyclo[CCCCHCHCH]* + H*", "face": "Ir(211)", "about": "Part of a network of reactions for the thermal atomic layer deposition of Ir on itself. The slab was cut from the crystal at rev-vdW-DF2's lattice (a = 3.859 Å), and is 8.5 Å thick, with its lowest 50% of atoms held. It has (111) terraces three atoms wide, between (100) steps. In rev-vdW-DF2's tests of this slab with Cl, CO and an adatom, a finer k-mesh than the energies' moved an energy of adsorption by up to 0.008 eV (0.4%), a wider cell (where the site was the same) by 0.009 eV (0.5%), and more held layers by 0.02 eV (1.2%), where the percentages are of those energies' mean size.", "method": "Plane-wave PAW DFT in our DFT code. rev-vdW-DF2 made the structures and vibrations, from starts that learned potentials proposed, and r²SCAN+rVV10, optB88-vdW and RPBE are single points on those structures. optB88-vdW is close kin to rev-vdW-DF2, so their agreement shows little, and RPBE has no dispersion, so it binds large fragments too weakly. A star marks what is adsorbed. Each fragment is alone in its cell on a clean face, where a film that grows is crowded and rough. Energies are electronic, with no zero-point energy unless they say so. The slab is Ir72, with its lowest 36 atoms held, in a cell of 1.09 nm² by 27.5 Å, with a dipole correction. Its k-mesh is 2×2 shifted for structures and 3×3 shifted for energies, which are extrapolated from a Gaussian smearing of 0.2 eV. Each energy had a search for lower electronic states. rev-vdW-DF2's also tested for a magnet, and the other methods have spin only where it found one. Wavenumbers are with the slab held still, so by the reduced mass the stretch of a bond to one of its atoms is too low, by up to about half where that atom is much the lighter. Reactants and products are each at their lowest found, and apart, from runs that aren't among those timed here. Atoms count as bonded within 1.22 times the sum of their covalent radii plus 0.1 Å, and hollows of different stacking aren't told apart.", "search": "The learned potential PET-MAD began 18 scans and 40 guesses with the bonds half made, and refined the lowest, which it also tried at 24 other places. Another learned potential climbed from 32 copies of the lowest tops. DFT tried 4 of the lowest paths, and a lower one may exist. Moves between sites and conformers are taken to be faster than the step. One calculator jumped between all these structures, which is the likely cause of any warning on its trajectory's energy.", "known_errors": ["Against 15 barriers of small molecules on Ru, Rh, Ir and NiAl, derived from measurements (three are those of functionals that match molecular beams, one of them RPBE), the mean absolute error was 0.41 eV (46% of the mean size) in rev-vdW-DF2, 0.50 (55%) in r²SCAN+rVV10, 0.35 (39%) in optB88-vdW and 0.16 (18%) in RPBE. On average rev-vdW-DF2 put the 7 from the gas 0.56 eV (77%) too low, the 5 splittings on the surface 0.29 eV (31%) too low and the 3 recombinations 0.28 eV (22%) too high. In rev-vdW-DF2, 29 differences between them of over 0.2 eV (0.87 on average) were 58% off, and 86% had the right sign. So rev-vdW-DF2 missed our pass mark (0.2 eV and 25%, with differences under 50% off and 85% right in sign). RPBE met it. Trends between faces are barely tested. No measured case had a halogen, a precursor or a large ligand, or was on Mo or a silicide.", "A random 162 steps were searched again on PET-MAD alone, about three times as hard and from another seed. In rev-vdW-DF2 its top was over 0.1 eV lower (about 14% of a typical barrier) in 24, and that much higher in 11. Only 10 of the lower ones were converged saddles that lead to the products, and those were at most 0.5 eV lower.", "As a test of the program alone, VASP made r²SCAN+rVV10 single points on the same structures for 1099 steps of smaller fragments without spin. Its barriers differed from our DFT code's by a mean 0.004 eV (0.6% of their mean size), and by at most 0.03."], "outcome": "The top is a saddle that was converged on DFT's forces, with a negative curvature along its mode. DFT relaxations from its two sides gave the structures before and after it. Those could stop at 0.05 eV/Å, so either may be a shelf and no true minimum.", "top_above_the_reactants_eV": {"rev-vdW-DF2": 1.07, "r²SCAN+rVV10": 1.15, "optB88-vdW": 1.09, "RPBE": 1.2, "range": "0.13 eV, 12% of their mean size (0.08 eV without RPBE)"}, "reaction_energy_eV": {"rev-vdW-DF2": -0.13, "r²SCAN+rVV10": -0.14, "optB88-vdW": -0.12, "RPBE": -0.19, "range": "0.07 eV, 48% of their mean size (0.02 eV without RPBE)", "signs": "agree"}, "rates": {"about": "By transition-state theory, at kT/h over the highest in free energy of the top and the two sides, with no tunnelling, diffusion or count of equivalent paths. Where two fragments meet, a constant is per site, and is to be multiplied by both coverages. The adsorbate's atoms vibrate harmonically on a rigid slab, with imaginary modes and those under 50 cm⁻¹ raised to that, which understates the entropy of what is loosely bound.", "°C": [200, 300, 400], "forward": {"rev-vdW-DF2_zero_point_change_to_the_top_eV": -0.19, "rev-vdW-DF2_prefactor_over_the_top_at_300_°C_per_s": "1.3e+13", "log10_rate_constant_per_s": {"rev-vdW-DF2": [3.7, 5.4, 6.6], "r²SCAN+rVV10": [2.7, 4.6, 5.9], "optB88-vdW": [3.4, 5.2, 6.4], "RPBE": [2.3, 4.2, 5.6], "range": [1.4, 1.2, 1.0], "range_without_RPBE": [1.0, 0.8, 0.7]}}, "backward": {"rev-vdW-DF2_zero_point_change_to_the_top_eV": -0.04, "rev-vdW-DF2_prefactor_over_the_top_at_300_°C_per_s": "4.9e+12", "log10_rate_constant_per_s": {"rev-vdW-DF2": [0.3, 2.5, 4.1], "r²SCAN+rVV10": [-0.7, 1.6, 3.3], "optB88-vdW": [0.2, 2.4, 4.0], "RPBE": [-1.7, 0.9, 2.7], "range": [2.0, 1.6, 1.4], "range_without_RPBE": [1.0, 0.9, 0.8]}}}, "in_rev-vdW-DF2": {"apart": {"cyclo[CCCHCHCHCH]*": "C to 2 Ir (×2); C to 1 Ir (×2)", "cyclo[CCCCHCHCH]*": "C to 2 Ir (×2); C to 1 Ir", "H*": "H to 2 Ir"}, "along_the_path": {"before": {"eV_against_the_top_on_the_structures_mesh": -0.96, "parting_C3–H4_Å": 1.09, "bonded": "C to 1 Ir (×5); C to 2 Ir"}, "top": {"eV_against_the_top_on_the_structures_mesh": 0.0, "parting_C3–H4_Å": 1.52, "bonded": "C to 1 Ir (×2); C to 2 Ir (×2); H to 1 Ir"}, "after": {"eV_against_the_top_on_the_structures_mesh": -0.77, "parting_C3–H4_Å": 3.04, "bonded": "C to 1 Ir (×2); C to 2 Ir (×2); H to 2 Ir"}}, "at_the_top": {"bonds_to_the_slab_Å": {"C1–Ir(s)": [2.03], "C2–Ir(s)": [2.12, 2.12], "C3–Ir(s)": [2.19, 2.21], "H4–Ir(s)": [1.68], "C5–Ir(s)": [2.23]}, "own_bonds_Å": {"C1–C2": 1.45, "C2–C3": 1.5, "C3–C5": 1.46, "C5–C7": 1.44, "C1–C9": 1.42, "C7–C9": 1.38}, "bader_charge_e": -0.43, "bader_charges_e": {"C1": -0.14, "C2": -0.22, "C3": -0.19, "C5": -0.08, "C7": -0.01, "C9": 0.01}, "work_function_eV": {"clean": 5.53, "with_it": 4.82}, "d_band_centre_of_the_bonded_atoms_when_clean_eV": -2.12, "largest_move_of_a_slab_atom_Å": 0.29, "wavenumbers_cm-1": "894i 88 177 234 263 288 371 426 503 526 585 622 665 747 836 860 926 939 1000 1024 1132 1189 1246 1322 1407 1458 1822 3064 3077 3098", "structure_Å": "C1 0.00 0.00 0.88; C2 0.71 -1.20 0.50; C3 0.28 -2.53 1.04; H4 1.37 -3.55 1.35; C5 -0.75 -2.48 2.07; H6 -0.91 -3.36 2.70; C7 -1.29 -1.22 2.51; H8 -2.03 -1.25 3.31; C9 -0.93 -0.01 1.95; H10 -1.43 0.91 2.25; Ir(s) 0.22 1.43 -0.55; Ir(s) -0.14 -1.16 -1.44; Ir(s) 2.33 -0.39 -0.61; Ir(s) -1.63 -2.96 0.08; Ir(s) 0.69 -4.49 0.13"}}, "run_times": ["a search for a fragment's poses with the learned potential PET-MAD (82 atoms): 672 s on 16 vCPUs (Intel Xeon).", "a search for a step's saddles with the learned potential PET-MAD (82 atoms): 1,017 s on 16 vCPUs (AMD EPYC).", "rev-vdW-DF2 search for a saddle and its ends in our DFT code, with the learned potential PET-MAD choosing the steps, 2 runs (82 atoms): 653 to 1,072 s each on 16 vCPUs (AMD EPYC).", "rev-vdW-DF2 relaxation of a slab in our DFT code (72 atoms): 37 s on 16 vCPUs (AMD EPYC).", "rev-vdW-DF2 single point on a slab in our DFT code, with a search for lower electronic states, 3 runs (72 to 82 atoms): 43 to 665 s each on 16 vCPUs (AMD EPYC).", "r²SCAN+rVV10 single point on a slab in our DFT code, with a search for lower electronic states, 2 runs (72 to 82 atoms): 302 to 326 s each on 16 vCPUs (AMD EPYC, Intel Xeon).", "optB88-vdW single point on a slab in our DFT code, with a search for lower electronic states, 2 runs (72 to 82 atoms): 65 to 76 s each on 16 vCPUs (AMD EPYC).", "RPBE single point on a slab in our DFT code, with a search for lower electronic states, 2 runs (72 to 82 atoms): 46 to 53 s each on 16 vCPUs (AMD EPYC).", "searches for saddles and their ends with a learned potential, and not DFT (82 atoms): 40 s on one shared H100.", "rev-vdW-DF2 force constants of an adsorbate by finite differences in our DFT code, 2 runs (82 atoms): 506 to 1,945 s each on 16 vCPUs (AMD EPYC, Intel Xeon)."]}